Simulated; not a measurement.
{"material": "Ga on InP(001)", "family": "semiconductors under one contact", "design": {"semiconductor": "InP", "face": "(001)", "contact": "Ga"}, "name": "Ga on InP(001)", "semiconductor": "InP", "semiconductor_face": "(001)", "contact": "Ga", "contact_structure": "α-gallium", "contact_space_group": "Cmce", "spin": "none, so any magnetic order is left out", "terminating_element": null, "segregated_element": null, "method": "Periodic cells of alternating semiconductor and contact, each with two interfaces and its own orientation of the contact, which takes the strain. The learned potential PET-MAD chose each cell's endings and arrangement. Our DFT code then relaxed all but the semiconductor's middle in r²SCAN (PAW, 480 eV). A barrier joins r²SCAN's Fermi level to the bulk's HSE06 band edges through the electrostatic potential in that middle, with spin–orbit coupling in the valence edge. It and the interface energy are means of the cell's two interfaces. The interface energy is against the bulk semiconductor and the strained contact, whose strain energy is the learned potential's, at the chemical potentials given, which are in the middle of any range that is left free, and against the pure element for any added atoms. That with no reservoir has each cell at the potentials that favour it least, of those that the two crystals allow. A relaxation has settled once its forces are under 0.12 eV/Å and the next step promises under 0.03 eV, or once they are under 0.35 eV/Å and two steps have gained under 0.03 eV.", "check_against_measurements": {"summary": "The calculated electron barriers were compared with 84 published values, for cleanly laid metals and a few silicides on 16 semiconductors, and their difference between two semiconductors under one contact was 0.42 eV off (root mean square), or 0.38 eV without two partly finished cases. Diamond, SiC, GaN and ZnO were then set aside, as their barriers had been 0.6 to 1.2 eV off in separate checks of changing the contact, and on the other eleven it was 0.30 eV off, against 0.58 eV for predicting none, with barriers that were 0.16 eV too low on average, and nearly 0.4 eV on ZnS, ZnTe and CdTe. The difference between two contacts on one III–V crystal was worse than predicting none, and so was that between two nitrides or other such compounds on Si or Ge. On Ge, counting a later comparison, six of the seven contacts that were calculated under 0.35 eV measure 0.49 to 0.60. The ordered alloys, InAs, GaSb, AlSb, AlP, BP, BAs, BeTe, CdSe, the polar faces of CdS, compound contacts on any of these but Si and Ge, hole barriers, interface energies and the effect of changing the face are unchecked.", "properties": {"electron barrier": {"bar": "missed, with an error in a change of 0.42 eV, against a bar of 0.40 and 1.50 for predicting no change, once two partly finished cases are counted", "least_change_taken_as_resolved": "0.45 eV"}}, "failed": {"a barrier's change between two contacts on one III–V crystal": "an error in a change of 0.22 eV, against a bar of 0.40 and 0.17 for predicting no change", "a barrier's change between two nitrides or other such compounds on Si or Ge": "an error in a change of 0.36 eV, against a bar of 0.40 and 0.26 for predicting no change"}}, "notes": ["every interface is clean and at 0 K; the search lets the outer 3 to 4 Å of each crystal mix, which for a reactive metal can take up most or all of the contact, as that may be only 11 Å thick", "the search is short and can miss the lowest arrangement, and the barriers have no image lowering or band bending", "the k-mesh is shifted to leave out the zone's centre, so states at a band's very edge aren't sampled; a negative barrier means that the Fermi level lies in the band, and its size is rough", "VASP supplied the band edges' small steps from the k-mesh to the true extrema, and the spin–orbit shift"], "caution": "Some of these results are doubtful; see the notes after them.", "electron_barrier_eV": 0.39, "hole_barrier_eV": 0.95, "hse06_band_gap_eV": 1.34, "interface_energy_J_per_m2": 0.34, "interface_energy_with_no_reservoir_J_per_m2": 0.59, "values_are": "means over the cells", "cells_without_a_result": 0, "barrier_standard_error_eV": 0.07, "barrier_standard_error_is": "from the 0.14 eV by which such a contact's cells usually scatter", "chemical_potentials_against_the_elements_eV": {"In": -0.38, "P": -0.38, "Ga": 0.0}, "cells": [{"contact_face": "(021)", "contact_strains_percent": [5.9, -6.5], "area_angstrom2": 52.3, "formula": "Ga39In24P29", "electron_barrier_eV": 0.46, "hole_barrier_eV": 0.87, "interface_energy_J_per_m2": 0.31, "rough_electron_barriers_at_the_semiconductors_upper_and_lower_faces_from_the_field_in_its_middle_eV": [0.28, 0.65], "k_mesh": [6, 4, 1], "largest_force_eV_per_angstrom": 0.095, "relaxation_settled": true, "thickest_mixed_layer_angstrom": 1.3, "contact_atoms": 39, "contact_atoms_over_3.6_angstrom_from_the_semiconductors": 27, "structure_from_the_learned_potential": {"lattice_angstrom": [[4.174, 4.174, 0.0], [-8.349, 4.174, 0.0], [-1.655, 0.087, 40.512]], "species": ["Ga", "Ga", "Ga", "Ga", "Ga", "Ga", "P", "Ga", "Ga", "Ga", "P", "P", "P", "In", "In", "In", "P", "P", "P", "In", "In", "In", "P", "P", "P", "In", "In", "In", "P", "P", "P", "In", "In", "In", "P", "P", "P", "In", "In", "In", "P", "P", "P", "In", "In", "In", "P", "P", "P", "In", "In", "In", "P", "P", "P", "In", "In", "In", "P", "P", "P", "Ga", "Ga", "Ga", "P", "Ga", "Ga", "Ga", "Ga", "Ga", "Ga", "Ga", "Ga", "Ga", "Ga", "Ga", "Ga", "Ga", "Ga", "Ga", "Ga", "Ga", "Ga", "Ga", "Ga", "Ga", "Ga", "Ga", "Ga", "Ga", "Ga", "Ga"], "cartesian_positions_angstrom": [[-6.29, 4.932, -16.572], [-3.847, 3.088, -16.433], [-1.522, 1.934, -15.96], [-1.698, 6.316, -15.258], [2.168, 4.172, -14.428], [-2.205, 3.938, -14.415], [-6.343, 4.191, -14.279], [0.01, 4.134, -13.252], [-4.26, 4.236, -13.085], [-0.015, 0.006, -13.038], [-0.012, 6.242, -11.898], [-4.163, 6.266, -11.778], [0.012, 2.119, -11.824], [-2.052, 6.238, -10.334], [-2.104, 2.092, -10.376], [-6.27, 6.273, -10.316], [-6.256, 4.164, -8.862], [2.084, 4.197, -8.859], [-2.089, 4.154, -8.857], [-4.175, 4.176, -7.382], [4.176, 4.176, -7.391], [-0.002, 4.171, -7.384], [-4.175, 6.264, -5.905], [0.003, 2.084, -5.904], [-4.174, 2.085, -5.904], [-2.087, 2.087, -4.428], [-2.087, 6.262, -4.428], [-6.262, 6.262, -4.428], [-2.087, 4.174, -2.952], [-6.262, 4.174, -2.952], [2.087, 4.174, -2.952], [4.174, 4.174, -1.476], [0.0, 4.174, -1.476], [-4.174, 4.174, -1.476], [0.0, 2.087, 0.0], [-4.174, 2.087, 0.0], [-4.174, 6.262, 0.0], [-2.087, 6.262, 1.476], [2.087, 2.087, 1.476], [-2.087, 2.087, 1.476], [-6.262, 4.174, 2.952], [2.087, 4.174, 2.952], [-2.087, 4.174, 2.952], [0.0, 4.174, 4.428], [-4.174, 4.174, 4.428], [0.0, 0.0, 4.428], [-4.181, 2.083, 5.912], [-4.174, 6.261, 5.914], [0.007, 2.09, 5.912], [2.091, 2.112, 7.388], [-2.088, 2.089, 7.364], [-2.094, 6.237, 7.386], [-6.256, 4.171, 8.827], [-2.08, 4.141, 8.885], [2.069, 4.209, 8.881], [-4.192, 4.133, 10.328], [0.014, 0.028, 10.301], [-0.007, 4.185, 10.382], [-4.186, 6.262, 11.708], [-0.303, 6.248, 11.849], [0.298, 2.095, 11.808], [-2.312, 6.288, 13.077], [-6.052, 6.268, 13.086], [-3.328, 2.131, 13.886], [-6.265, 4.18, 14.207], [-0.95, 2.058, 13.765], [2.142, 3.946, 14.727], [-2.188, 4.44, 14.697], [-4.498, 3.649, 15.638], [0.26, 0.532, 15.587], [0.804, 5.519, 16.44], [-3.422, 5.347, 17.183], [-0.178, 3.21, 15.924], [3.362, 3.176, 17.369], [-1.101, 4.649, 17.976], [-1.527, 2.036, 18.029], [-6.998, 5.788, 17.618], [-1.731, 7.494, 17.778], [-3.715, 4.09, 19.461], [0.476, 2.186, 19.886], [3.347, 4.074, 19.768], [-0.534, 5.863, 20.088], [-2.132, 2.301, 20.596], [-6.561, 4.02, 20.246], [-3.139, 5.843, 21.143], [1.195, 4.072, 21.257], [3.466, 3.332, 22.45], [-0.776, 5.248, 22.655], [-1.386, 2.693, 22.959], [-5.756, 5.112, 22.378], [-3.329, 4.577, 23.448], [1.114, 3.359, 23.774]]}, "structure_relaxed_in_r2scan": {"lattice_angstrom": [[4.174, 4.174, 0.0], [-8.349, 4.174, 0.0], [-1.59, 0.115, 40.501]], "species": ["Ga", "Ga", "Ga", "Ga", "Ga", "Ga", "P", "Ga", "Ga", "Ga", "P", "P", "P", "In", "In", "In", "P", "P", "P", "In", "In", "In", "P", "P", "P", "In", "In", "In", "P", "P", "P", "In", "In", "In", "P", "P", "P", "In", "In", "In", "P", "P", "P", "In", "In", "In", "P", "P", "P", "In", "In", "In", "P", "P", "P", "In", "In", "In", "P", "P", "P", "Ga", "Ga", "Ga", "P", "Ga", "Ga", "Ga", "Ga", "Ga", "Ga", "Ga", "Ga", "Ga", "Ga", "Ga", "Ga", "Ga", "Ga", "Ga", "Ga", "Ga", "Ga", "Ga", "Ga", "Ga", "Ga", "Ga", "Ga", "Ga", "Ga", "Ga"], "cartesian_positions_angstrom": [[-6.333, 4.941, -16.587], [-3.79, 3.054, -16.416], [-1.452, 1.914, -15.911], [-1.761, 6.383, -15.374], [2.18, 4.134, -14.465], [-2.194, 3.961, -14.457], [-6.35, 4.213, -14.294], [0.03, 4.086, -13.222], [-4.264, 4.251, -13.094], [-0.018, 0.027, -13.018], [-0.009, 6.243, -11.912], [-4.168, 6.282, -11.776], [0.011, 2.102, -11.787], [-2.048, 6.24, -10.339], [-2.118, 2.093, -10.37], [-6.261, 6.274, -10.297], [-6.253, 4.16, -8.859], [2.082, 4.2, -8.85], [-2.086, 4.16, -8.855], [-4.172, 4.176, -7.379], [4.177, 4.177, -7.387], [-0.002, 4.17, -7.378], [-4.175, 6.264, -5.903], [0.003, 2.085, -5.898], [-4.176, 2.086, -5.9], [-2.087, 2.087, -4.428], [-2.087, 6.262, -4.428], [-6.262, 6.262, -4.428], [-2.087, 4.174, -2.952], [-6.262, 4.174, -2.952], [2.087, 4.174, -2.952], [4.174, 4.174, -1.476], [0.0, 4.174, -1.476], [-4.174, 4.174, -1.476], [0.0, 2.087, 0.0], [-4.174, 2.087, 0.0], [-4.174, 6.262, 0.0], [-2.087, 6.262, 1.476], [2.087, 2.087, 1.476], [-2.087, 2.087, 1.476], [-6.262, 4.174, 2.952], [2.087, 4.174, 2.952], [-2.087, 4.174, 2.952], [0.0, 4.174, 4.428], [-4.174, 4.174, 4.428], [0.0, 0.0, 4.428], [-4.189, 2.085, 5.908], [-4.183, 6.262, 5.912], [-0.001, 2.09, 5.908], [2.083, 2.11, 7.391], [-2.096, 2.09, 7.367], [-2.101, 6.239, 7.39], [-6.276, 4.173, 8.831], [-2.095, 4.144, 8.886], [2.057, 4.209, 8.88], [-4.209, 4.135, 10.329], [-0.003, 0.035, 10.313], [-0.018, 4.178, 10.387], [-4.214, 6.267, 11.703], [-0.321, 6.248, 11.843], [0.266, 2.096, 11.833], [-2.34, 6.277, 13.066], [-6.076, 6.271, 13.094], [-3.35, 2.124, 13.868], [-6.295, 4.17, 14.22], [-0.963, 2.092, 13.803], [2.095, 3.993, 14.72], [-2.196, 4.447, 14.731], [-4.519, 3.611, 15.622], [0.231, 0.492, 15.595], [0.811, 5.565, 16.506], [-3.474, 5.307, 17.136], [-0.153, 3.232, 15.958], [3.378, 3.141, 17.376], [-1.145, 4.746, 17.977], [-1.422, 1.989, 18.036], [-6.976, 5.792, 17.601], [-1.809, 7.498, 17.747], [-3.719, 4.076, 19.454], [0.484, 2.161, 19.914], [3.38, 3.958, 19.786], [-0.571, 5.854, 20.158], [-2.118, 2.32, 20.559], [-6.528, 4.074, 20.233], [-3.176, 5.889, 21.081], [1.246, 4.083, 21.22], [3.541, 3.314, 22.454], [-0.688, 5.23, 22.719], [-1.327, 2.655, 22.886], [-5.702, 5.093, 22.368], [-3.235, 4.608, 23.415], [1.159, 3.348, 23.736]]}}, {"contact_face": "(111)", "contact_strains_percent": [6.9, -6.6], "area_angstrom2": 52.3, "formula": "Ga31In24P29", "electron_barrier_eV": 0.42, "hole_barrier_eV": 0.91, "interface_energy_J_per_m2": 0.25, "rough_electron_barriers_at_the_semiconductors_upper_and_lower_faces_from_the_field_in_its_middle_eV": [0.52, 0.33], "k_mesh": [6, 4, 1], "largest_force_eV_per_angstrom": 0.079, "relaxation_settled": true, "thickest_mixed_layer_angstrom": 1.2, "contact_atoms": 31, "contact_atoms_over_3.6_angstrom_from_the_semiconductors": 19, "structure_from_the_learned_potential": {"lattice_angstrom": [[4.174, 4.174, 0.0], [-8.349, 4.174, 0.0], [-0.458, 0.336, 37.501]], "species": ["Ga", "Ga", "Ga", "Ga", "Ga", "Ga", "Ga", "P", "Ga", "Ga", "Ga", "P", "P", "P", "In", "In", "In", "P", "P", "P", "In", "In", "In", "P", "P", "P", "In", "In", "In", "P", "P", "P", "In", "In", "In", "P", "P", "P", "In", "In", "In", "P", "P", "P", "In", "In", "In", "P", "P", "P", "In", "In", "In", "P", "P", "P", "In", "In", "In", "P", "P", "P", "Ga", "Ga", "Ga", "P", "Ga", "Ga", "Ga", "Ga", "Ga", "Ga", "Ga", "Ga", "Ga", "Ga", "Ga", "Ga", "Ga", "Ga", "Ga", "Ga", "Ga", "Ga"], "cartesian_positions_angstrom": [[-5.64, 3.881, -17.294], [0.71, 2.894, -16.544], [-2.183, 5.936, -15.819], [-4.232, 8.738, -15.789], [-1.928, 2.328, -15.724], [1.874, 4.156, -14.569], [-6.108, 4.181, -14.667], [-2.086, 4.153, -14.247], [-8.402, 4.17, -13.152], [-4.161, 4.146, -13.094], [-0.061, 4.177, -13.023], [-0.004, 2.06, -11.838], [-4.163, 6.264, -11.876], [-4.175, 2.086, -11.795], [-6.249, 6.257, -10.359], [-2.102, 6.268, -10.333], [-2.081, 2.075, -10.319], [-6.259, 4.181, -8.869], [2.088, 4.156, -8.865], [-2.09, 4.176, -8.868], [-4.176, 4.173, -7.382], [4.175, 4.174, -7.382], [-0.001, 4.174, -7.382], [-4.171, 6.26, -5.91], [0.0, 2.086, -5.91], [-4.174, 2.086, -5.91], [-2.087, 2.087, -4.428], [-2.087, 6.262, -4.428], [-6.262, 6.262, -4.428], [-2.087, 4.174, -2.952], [-6.262, 4.174, -2.952], [2.087, 4.174, -2.952], [4.174, 4.174, -1.476], [0.0, 4.174, -1.476], [-4.174, 4.174, -1.476], [0.0, 2.087, 0.0], [-4.174, 2.087, 0.0], [-4.174, 6.262, 0.0], [-2.087, 6.262, 1.476], [2.087, 2.087, 1.476], [-2.087, 2.087, 1.476], [-6.262, 4.174, 2.952], [2.087, 4.174, 2.952], [-2.087, 4.174, 2.952], [0.0, 4.174, 4.428], [-4.174, 4.174, 4.428], [0.0, 0.0, 4.428], [-4.178, 2.088, 5.908], [-4.191, 6.261, 5.901], [0.018, 2.087, 5.906], [2.092, 2.094, 7.412], [-2.073, 2.084, 7.365], [-2.11, 6.265, 7.369], [-2.075, 4.171, 8.836], [-6.287, 4.159, 8.868], [2.098, 4.199, 8.879], [-4.169, 4.09, 10.288], [-0.004, 4.233, 10.332], [-0.006, 0.042, 10.392], [-4.192, 6.17, 11.731], [-0.004, 2.201, 11.855], [-4.156, 2.088, 11.908], [-6.224, 6.24, 13.058], [-2.166, 6.26, 13.044], [-2.053, 2.038, 13.265], [-6.913, 4.16, 14.079], [3.024, 4.12, 14.418], [-1.898, 4.343, 14.698], [0.358, 4.047, 15.929], [-5.613, 3.951, 16.004], [-3.513, 2.421, 15.622], [-5.894, 6.689, 16.421], [-0.002, 1.291, 16.365], [-3.463, 5.565, 16.536], [-3.139, 7.772, 17.989], [-1.66, 3.376, 17.386], [-4.418, 3.495, 18.278], [1.945, 2.92, 18.938], [-3.961, 5.82, 19.434], [-3.105, 1.14, 18.163], [-1.847, 4.206, 19.761], [-0.505, 1.269, 19.08], [2.848, 2.403, 21.523], [-0.174, 6.094, 20.416]]}, "structure_relaxed_in_r2scan": {"lattice_angstrom": [[4.174, 4.174, 0.0], [-8.349, 4.174, 0.0], [-0.482, 0.411, 37.489]], "species": ["Ga", "Ga", "Ga", "Ga", "Ga", "Ga", "Ga", "P", "Ga", "Ga", "Ga", "P", "P", "P", "In", "In", "In", "P", "P", "P", "In", "In", "In", "P", "P", "P", "In", "In", "In", "P", "P", "P", "In", "In", "In", "P", "P", "P", "In", "In", "In", "P", "P", "P", "In", "In", "In", "P", "P", "P", "In", "In", "In", "P", "P", "P", "In", "In", "In", "P", "P", "P", "Ga", "Ga", "Ga", "P", "Ga", "Ga", "Ga", "Ga", "Ga", "Ga", "Ga", "Ga", "Ga", "Ga", "Ga", "Ga", "Ga", "Ga", "Ga", "Ga", "Ga", "Ga"], "cartesian_positions_angstrom": [[-5.657, 3.802, -17.273], [0.715, 2.97, -16.531], [-2.186, 5.886, -15.866], [-4.229, 8.794, -15.837], [-1.884, 2.341, -15.704], [1.901, 4.115, -14.548], [-6.108, 4.289, -14.689], [-2.112, 4.167, -14.239], [-8.445, 4.185, -13.15], [-4.191, 4.115, -13.082], [-0.061, 4.194, -13.024], [-0.001, 2.075, -11.835], [-4.162, 6.258, -11.878], [-4.174, 2.081, -11.772], [-6.243, 6.267, -10.36], [-2.108, 6.264, -10.329], [-2.072, 2.072, -10.312], [-6.263, 4.185, -8.869], [2.09, 4.158, -8.852], [-2.089, 4.173, -8.859], [-4.178, 4.171, -7.383], [4.179, 4.175, -7.38], [-0.001, 4.172, -7.381], [-4.173, 6.26, -5.908], [-0.001, 2.086, -5.905], [-4.175, 2.086, -5.908], [-2.087, 2.087, -4.428], [-2.087, 6.262, -4.428], [-6.262, 6.262, -4.428], [-2.087, 4.174, -2.952], [-6.262, 4.174, -2.952], [2.087, 4.174, -2.952], [4.174, 4.174, -1.476], [0.0, 4.174, -1.476], [-4.174, 4.174, -1.476], [0.0, 2.087, 0.0], [-4.174, 2.087, 0.0], [-4.174, 6.262, 0.0], [-2.087, 6.262, 1.476], [2.087, 2.087, 1.476], [-2.087, 2.087, 1.476], [-6.262, 4.174, 2.952], [2.087, 4.174, 2.952], [-2.087, 4.174, 2.952], [0.0, 4.174, 4.428], [-4.174, 4.174, 4.428], [0.0, 0.0, 4.428], [-4.173, 2.088, 5.906], [-4.189, 6.26, 5.901], [0.022, 2.085, 5.902], [2.094, 2.086, 7.416], [-2.066, 2.079, 7.368], [-2.104, 6.255, 7.371], [-2.063, 4.164, 8.838], [-6.275, 4.149, 8.865], [2.097, 4.192, 8.874], [-4.157, 4.075, 10.292], [0.004, 4.228, 10.348], [0.001, 0.027, 10.382], [-4.186, 6.164, 11.717], [0.021, 2.172, 11.848], [-4.138, 2.082, 11.93], [-6.204, 6.232, 13.049], [-2.165, 6.255, 13.04], [-2.022, 2.043, 13.267], [-6.891, 4.157, 14.094], [2.976, 4.093, 14.414], [-1.909, 4.333, 14.702], [0.36, 4.071, 15.901], [-5.686, 3.948, 16.073], [-3.549, 2.474, 15.665], [-5.911, 6.661, 16.42], [0.063, 1.194, 16.351], [-3.438, 5.582, 16.54], [-3.147, 7.729, 18.006], [-1.605, 3.369, 17.374], [-4.428, 3.502, 18.317], [1.802, 2.848, 18.896], [-4.031, 5.836, 19.432], [-3.109, 1.132, 18.177], [-1.892, 4.284, 19.702], [-0.462, 1.352, 19.012], [2.788, 2.518, 21.452], [-0.117, 6.095, 20.454]]}}, {"contact_face": "(010)", "contact_strains_percent": [4.5, 3.2], "area_angstrom2": 87.1, "formula": "Ga56In40P46", "electron_barrier_eV": 0.45, "hole_barrier_eV": 0.89, "interface_energy_J_per_m2": 0.42, "k_mesh": [4, 4, 1], "largest_force_eV_per_angstrom": 0.062, "relaxation_settled": true, "thickest_mixed_layer_angstrom": 1.8, "contact_atoms": 56, "contact_atoms_over_3.6_angstrom_from_the_semiconductors": 39, "structure_from_the_learned_potential": {"lattice_angstrom": [[4.174, 8.349, 0.0], [-8.349, 4.174, 0.0], [-3.83, -2.345, 38.343]], "species": ["Ga", "Ga", "Ga", "Ga", "Ga", "Ga", "P", "Ga", "Ga", "Ga", "Ga", "Ga", "Ga", "P", "P", "P", "P", "P", "In", "In", "In", "In", "In", "P", "P", "P", "P", "P", "In", "In", "In", "In", "In", "P", "P", "P", "P", "P", "In", "In", "In", "In", "In", "P", "P", "P", "P", "P", "In", "In", "In", "In", "In", "P", "P", "P", "P", "P", "In", "In", "In", "In", "In", "P", "P", "P", "P", "P", "In", "In", "In", "In", "In", "P", "P", "P", "P", "P", "In", "In", "In", "In", "In", "P", "P", "P", "P", "P", "In", "In", "In", "In", "In", "P", "P", "P", "P", "P", "Ga", "Ga", "Ga", "Ga", "Ga", "Ga", "Ga", "Ga", "Ga", "Ga", "Ga", "Ga", "Ga", "Ga", "Ga", "Ga", "Ga", "Ga", "Ga", "Ga", "Ga", "Ga", "Ga", "Ga", "Ga", "Ga", "Ga", "Ga", "Ga", "Ga", "Ga", "Ga", "Ga", "Ga", "Ga", "Ga", "Ga", "Ga", "Ga", "Ga", "Ga", "Ga", "Ga", "Ga"], "cartesian_positions_angstrom": [[0.578, 1.125, -15.238], [2.106, 6.168, -15.243], [-1.996, 8.502, -14.62], [2.008, 8.738, -14.498], [-2.118, 3.87, -14.641], [-6.366, 3.183, -14.472], [-6.519, 7.268, -14.63], [-4.181, 9.824, -13.874], [-4.26, 7.228, -13.842], [-0.046, 8.348, -13.085], [-4.223, 3.753, -13.236], [-0.182, 0.324, -12.886], [-0.004, 4.125, -13.284], [-4.215, 10.812, -11.734], [0.0, 10.279, -11.697], [0.072, 6.216, -11.972], [-4.17, 5.838, -11.953], [-0.002, 2.308, -11.679], [2.038, 6.288, -10.331], [-2.107, 10.458, -10.293], [-2.055, 6.179, -10.498], [-6.179, 6.242, -10.362], [-2.1, 2.105, -10.221], [-2.118, 8.274, -8.958], [-6.21, 8.349, -8.891], [2.068, 8.336, -8.804], [-2.088, 4.225, -8.831], [-6.254, 4.196, -8.821], [-0.058, 8.332, -7.401], [-4.17, 4.186, -7.351], [-4.148, 8.344, -7.398], [-0.003, 0.002, -7.356], [0.034, 4.178, -7.404], [-4.179, 2.07, -5.915], [-4.174, 6.279, -5.895], [-4.163, 10.423, -5.905], [0.003, 2.101, -5.909], [0.001, 6.252, -5.912], [2.087, 6.262, -4.428], [-2.087, 2.087, -4.428], [-2.087, 6.262, -4.428], [-2.087, 10.436, -4.428], [-6.262, 6.262, -4.428], [2.087, 8.349, -2.952], [-2.087, 4.174, -2.952], [-2.087, 8.349, -2.952], [-6.262, 4.174, -2.952], [2.087, 4.174, -2.952], [-4.174, 8.349, -1.476], [0.0, 0.0, -1.476], [0.0, 4.174, -1.476], [0.0, 8.349, -1.476], [-4.174, 4.174, -1.476], [-4.174, 10.436, 0.0], [0.0, 2.087, 0.0], [0.0, 6.262, 0.0], [-4.174, 2.087, 0.0], [-4.174, 6.262, 0.0], [-2.087, 6.262, 1.476], [-2.087, 10.436, 1.476], [-6.262, 6.262, 1.476], [2.087, 6.262, 1.476], [-2.087, 2.087, 1.476], [-2.087, 8.349, 2.952], [-6.262, 4.174, 2.952], [2.087, 4.174, 2.952], [2.087, 8.349, 2.952], [-2.087, 4.174, 2.952], [0.0, 4.174, 4.428], [0.0, 8.349, 4.428], [-4.174, 4.174, 4.428], [-4.174, 8.349, 4.428], [0.0, 0.0, 4.428], [0.007, 6.261, 5.897], [-4.16, 2.081, 5.914], [-4.187, 6.268, 5.913], [-4.175, 10.432, 5.904], [-0.004, 2.086, 5.918], [-6.273, 6.288, 7.403], [2.088, 6.257, 7.376], [-2.084, 2.071, 7.407], [-2.084, 6.263, 7.361], [-2.084, 10.427, 7.371], [-2.078, 4.188, 8.846], [-6.25, 4.168, 8.834], [-2.096, 8.336, 8.854], [2.076, 4.208, 8.901], [2.095, 8.311, 8.889], [-4.166, 4.182, 10.309], [-0.026, 4.211, 10.374], [-0.013, 8.319, 10.344], [-4.172, 8.337, 10.356], [-4.146, 12.509, 10.327], [0.001, 2.079, 11.784], [-3.974, 2.078, 11.764], [-4.368, 6.246, 11.812], [-0.434, 6.284, 11.867], [-3.805, 10.427, 11.795], [-1.991, 2.119, 13.092], [-2.476, 6.238, 13.234], [-6.377, 6.246, 13.116], [-1.772, 10.44, 13.052], [0.855, 6.384, 13.824], [-5.014, 10.373, 13.79], [-2.033, 4.107, 14.522], [2.39, 8.539, 14.696], [-6.305, 4.09, 14.487], [-2.108, 8.422, 14.478], [-6.192, 8.195, 14.682], [-4.155, 4.942, 15.617], [-0.002, 5.053, 15.898], [-4.098, 7.481, 16.144], [2.165, 9.644, 17.1], [-1.85, 12.119, 17.063], [-2.11, 3.962, 17.15], [-7.882, 5.944, 15.757], [0.106, 7.833, 15.932], [-3.775, 10.778, 15.924], [-6.231, 8.46, 17.354], [-1.138, 6.449, 17.946], [-3.893, 12.868, 18.349], [-0.131, 10.562, 18.026], [0.083, 3.075, 18.357], [-3.792, 5.645, 18.161], [2.329, 6.876, 17.284], [-2.059, 8.904, 17.06], [-0.236, 3.775, 20.811], [-4.691, 5.368, 20.574], [2.118, 7.98, 19.624], [-2.322, 9.157, 19.656], [0.196, 9.8, 20.404], [-3.794, 11.092, 20.482], [0.022, 6.486, 20.169], [-4.598, 7.962, 19.316], [-7.426, 5.445, 20.651], [-4.102, 3.266, 22.286], [-5.996, 10.05, 21.358], [-1.306, 8.111, 21.907], [2.532, 9.94, 21.508], [-2.548, 12.099, 22.566], [2.315, 3.337, 21.547], [-2.259, 5.702, 21.353]]}, "structure_relaxed_in_r2scan": {"lattice_angstrom": [[4.174, 8.349, 0.0], [-8.349, 4.174, 0.0], [-3.877, -2.467, 38.357]], "species": ["Ga", "Ga", "Ga", "Ga", "Ga", "Ga", "P", "Ga", "Ga", "Ga", "Ga", "Ga", "Ga", "P", "P", "P", "P", "P", "In", "In", "In", "In", "In", "P", "P", "P", "P", "P", "In", "In", "In", "In", "In", "P", "P", "P", "P", "P", "In", "In", "In", "In", "In", "P", "P", "P", "P", "P", "In", "In", "In", "In", "In", "P", "P", "P", "P", "P", "In", "In", "In", "In", "In", "P", "P", "P", "P", "P", "In", "In", "In", "In", "In", "P", "P", "P", "P", "P", "In", "In", "In", "In", "In", "P", "P", "P", "P", "P", "In", "In", "In", "In", "In", "P", "P", "P", "P", "P", "Ga", "Ga", "Ga", "Ga", "Ga", "Ga", "Ga", "Ga", "Ga", "Ga", "Ga", "Ga", "Ga", "Ga", "Ga", "Ga", "Ga", "Ga", "Ga", "Ga", "Ga", "Ga", "Ga", "Ga", "Ga", "Ga", "Ga", "Ga", "Ga", "Ga", "Ga", "Ga", "Ga", "Ga", "Ga", "Ga", "Ga", "Ga", "Ga", "Ga", "Ga", "Ga", "Ga", "Ga"], "cartesian_positions_angstrom": [[0.555, 1.071, -15.196], [2.249, 6.246, -15.411], [-1.99, 8.538, -14.676], [2.073, 8.699, -14.532], [-2.135, 3.928, -14.649], [-6.352, 3.164, -14.512], [-6.563, 7.239, -14.662], [-4.182, 9.829, -13.846], [-4.295, 7.284, -13.836], [-0.002, 8.326, -13.113], [-4.243, 3.774, -13.219], [-0.14, 0.342, -12.813], [0.001, 4.108, -13.298], [-4.214, 10.809, -11.713], [0.005, 10.27, -11.724], [0.062, 6.192, -11.993], [-4.193, 5.864, -11.962], [-0.019, 2.338, -11.651], [2.015, 6.28, -10.331], [-2.091, 10.453, -10.292], [-2.068, 6.175, -10.507], [-6.186, 6.24, -10.35], [-2.126, 2.101, -10.212], [-2.119, 8.27, -8.954], [-6.224, 8.346, -8.886], [2.066, 8.332, -8.806], [-2.096, 4.226, -8.828], [-6.255, 4.187, -8.819], [-0.057, 8.337, -7.4], [-4.173, 4.193, -7.347], [-4.155, 8.34, -7.4], [-0.005, -0.008, -7.358], [0.024, 4.171, -7.401], [-4.183, 2.077, -5.911], [-4.176, 6.279, -5.89], [-4.166, 10.419, -5.905], [0.0, 2.094, -5.906], [-0.001, 6.256, -5.911], [2.087, 6.262, -4.428], [-2.087, 2.087, -4.428], [-2.087, 6.262, -4.428], [-2.087, 10.436, -4.428], [-6.262, 6.262, -4.428], [2.087, 8.349, -2.952], [-2.087, 4.174, -2.952], [-2.087, 8.349, -2.952], [-6.262, 4.174, -2.952], [2.087, 4.174, -2.952], [-4.174, 8.349, -1.476], [0.0, 0.0, -1.476], [0.0, 4.174, -1.476], [0.0, 8.349, -1.476], [-4.174, 4.174, -1.476], [-4.174, 10.436, 0.0], [0.0, 2.087, 0.0], [0.0, 6.262, 0.0], [-4.174, 2.087, 0.0], [-4.174, 6.262, 0.0], [-2.087, 6.262, 1.476], [-2.087, 10.436, 1.476], [-6.262, 6.262, 1.476], [2.087, 6.262, 1.476], [-2.087, 2.087, 1.476], [-2.087, 8.349, 2.952], [-6.262, 4.174, 2.952], [2.087, 4.174, 2.952], [2.087, 8.349, 2.952], [-2.087, 4.174, 2.952], [0.0, 4.174, 4.428], [0.0, 8.349, 4.428], [-4.174, 4.174, 4.428], [-4.174, 8.349, 4.428], [0.0, 0.0, 4.428], [0.006, 6.265, 5.898], [-4.157, 2.085, 5.907], [-4.177, 6.269, 5.908], [-4.171, 10.436, 5.895], [0.007, 2.09, 5.915], [-6.256, 6.291, 7.403], [2.094, 6.267, 7.37], [-2.075, 2.082, 7.404], [-2.081, 6.277, 7.371], [-2.081, 10.434, 7.363], [-2.061, 4.196, 8.849], [-6.238, 4.171, 8.829], [-2.092, 8.359, 8.857], [2.092, 4.219, 8.891], [2.106, 8.324, 8.876], [-4.153, 4.181, 10.308], [0.001, 4.207, 10.37], [0.001, 8.358, 10.331], [-4.165, 8.365, 10.372], [-4.13, 12.516, 10.326], [0.027, 2.08, 11.782], [-3.968, 2.095, 11.791], [-4.354, 6.256, 11.806], [-0.366, 6.313, 11.85], [-3.824, 10.462, 11.842], [-1.954, 2.137, 13.091], [-2.422, 6.27, 13.158], [-6.358, 6.264, 13.147], [-1.768, 10.455, 13.089], [0.82, 6.521, 13.865], [-5.008, 10.478, 13.869], [-1.904, 4.143, 14.508], [2.436, 8.637, 14.802], [-6.276, 4.112, 14.556], [-2.057, 8.413, 14.502], [-6.158, 8.272, 14.626], [-4.072, 4.94, 15.513], [0.046, 5.137, 15.922], [-4.112, 7.406, 15.945], [2.121, 9.666, 17.225], [-1.68, 12.201, 17.14], [-2.059, 3.963, 17.09], [-7.879, 5.977, 15.814], [0.095, 7.926, 15.998], [-3.747, 10.855, 16.057], [-6.248, 8.309, 17.287], [-1.113, 6.416, 17.923], [-3.914, 12.673, 18.328], [-0.303, 10.304, 18.052], [0.069, 2.921, 18.311], [-3.802, 5.642, 18.051], [2.196, 6.747, 17.339], [-2.266, 8.754, 17.119], [-0.203, 3.885, 20.649], [-4.744, 5.28, 20.489], [2.116, 8.111, 19.618], [-2.492, 9.31, 19.68], [0.065, 9.635, 20.485], [-3.936, 11.197, 20.609], [0.013, 6.666, 20.167], [-4.595, 7.845, 19.247], [-7.464, 5.476, 20.635], [-4.106, 3.194, 22.28], [-6.121, 9.96, 21.308], [-1.407, 8.038, 21.958], [2.476, 9.916, 21.56], [-2.542, 12.057, 22.618], [2.418, 3.281, 21.495], [-2.3, 5.667, 21.301]]}}, {"contact_face": "(110)", "contact_strains_percent": [5.9, 3.2], "area_angstrom2": 87.1, "formula": "Ga65In40P46", "electron_barrier_eV": 0.22, "hole_barrier_eV": 1.11, "interface_energy_J_per_m2": 0.39, "k_mesh": [4, 4, 1], "largest_force_eV_per_angstrom": 0.096, "relaxation_settled": true, "thickest_mixed_layer_angstrom": 1.2, "contact_atoms": 65, "contact_atoms_over_3.6_angstrom_from_the_semiconductors": 48, "structure_from_the_learned_potential": {"lattice_angstrom": [[4.174, 8.349, 0.0], [-8.349, 4.174, 0.0], [1.096, 2.45, 40.303]], "species": ["Ga", "Ga", "Ga", "Ga", "Ga", "Ga", "Ga", "Ga", "Ga", "Ga", "Ga", "Ga", "Ga", "Ga", "Ga", "Ga", "Ga", "P", "P", "P", "P", "P", "In", "In", "In", "In", "In", "P", "P", "P", "P", "P", "In", "In", "In", "In", "In", "P", "P", "P", "P", "P", "In", "In", "In", "In", "In", "P", "P", "P", "P", "P", "In", "In", "In", "In", "In", "P", "P", "P", "P", "P", "In", "In", "In", "In", "In", "P", "P", "P", "P", "P", "In", "In", "In", "In", "In", "P", "P", "P", "P", "P", "In", "In", "In", "In", "In", "P", "P", "P", "P", "P", "In", "In", "In", "In", "In", "P", "P", "P", "P", "P", "Ga", "Ga", "Ga", "Ga", "Ga", "Ga", "P", "Ga", "Ga", "Ga", "Ga", "Ga", "Ga", "Ga", "Ga", "Ga", "Ga", "Ga", "Ga", "Ga", "Ga", "Ga", "Ga", "Ga", "Ga", "Ga", "Ga", "Ga", "Ga", "Ga", "Ga", "Ga", "Ga", "Ga", "Ga", "Ga", "Ga", "Ga", "Ga", "Ga", "Ga", "Ga", "Ga", "Ga", "Ga", "Ga", "Ga", "Ga", "Ga"], "cartesian_positions_angstrom": [[-7.181, 6.163, -15.772], [-0.388, 8.238, -15.791], [-3.64, 8.143, -15.919], [1.076, 5.984, -16.061], [-1.736, 2.466, -15.69], [-3.87, 3.998, -15.624], [-1.905, 5.956, -15.533], [-6.463, 3.753, -14.764], [-6.271, 8.28, -14.593], [2.234, 8.609, -14.377], [-2.168, 9.434, -14.254], [-0.217, 2.893, -13.645], [-0.219, 5.314, -13.77], [-4.334, 4.215, -13.17], [-4.256, 8.284, -13.167], [-4.149, 12.075, -13.076], [0.063, 8.76, -13.11], [-4.154, 6.245, -11.936], [0.047, 1.576, -11.761], [-0.018, 6.703, -11.895], [-4.149, 2.323, -11.746], [-4.195, 10.181, -11.713], [-6.212, 6.23, -10.364], [-2.076, 6.303, -10.406], [-2.029, 2.071, -10.311], [2.022, 6.289, -10.346], [-2.08, 10.425, -10.267], [-2.038, 4.209, -8.917], [2.045, 4.163, -8.915], [-6.244, 4.181, -8.836], [2.067, 8.344, -8.83], [-2.09, 8.322, -8.839], [-0.012, 8.339, -7.347], [-4.132, 4.179, -7.397], [-4.212, 8.352, -7.402], [0.001, 0.002, -7.368], [0.001, 4.171, -7.38], [-4.169, 2.096, -5.914], [-4.174, 6.265, -5.923], [-4.177, 10.429, -5.916], [-0.002, 2.091, -5.908], [0.002, 6.246, -5.9], [2.087, 6.262, -4.428], [-2.087, 2.087, -4.428], [-2.087, 6.262, -4.428], [-2.087, 10.436, -4.428], [-6.262, 6.262, -4.428], [2.087, 8.349, -2.952], [-2.087, 4.174, -2.952], [-2.087, 8.349, -2.952], [-6.262, 4.174, -2.952], [2.087, 4.174, -2.952], [-4.174, 8.349, -1.476], [0.0, 0.0, -1.476], [0.0, 4.174, -1.476], [0.0, 8.349, -1.476], [-4.174, 4.174, -1.476], [-4.174, 10.436, 0.0], [0.0, 2.087, 0.0], [0.0, 6.262, 0.0], [-4.174, 2.087, 0.0], [-4.174, 6.262, 0.0], [-2.087, 6.262, 1.476], [-2.087, 10.436, 1.476], [-6.262, 6.262, 1.476], [2.087, 6.262, 1.476], [-2.087, 2.087, 1.476], [-2.087, 8.349, 2.952], [-6.262, 4.174, 2.952], [2.087, 4.174, 2.952], [2.087, 8.349, 2.952], [-2.087, 4.174, 2.952], [0.0, 4.174, 4.428], [0.0, 8.349, 4.428], [-4.174, 4.174, 4.428], [-4.174, 8.349, 4.428], [0.0, 0.0, 4.428], [0.008, 6.26, 5.915], [-4.162, 2.09, 5.893], [-4.162, 6.257, 5.912], [-4.186, 10.439, 5.916], [-0.02, 2.086, 5.905], [-6.271, 6.264, 7.352], [2.083, 6.302, 7.415], [-2.101, 2.096, 7.394], [-2.075, 6.22, 7.395], [-2.076, 10.429, 7.349], [-1.998, 8.341, 8.813], [2.061, 4.169, 8.824], [-6.282, 4.163, 8.825], [-2.129, 4.141, 8.92], [2.086, 8.405, 8.926], [-4.122, 8.348, 10.18], [-4.262, 4.175, 10.373], [-0.012, 4.154, 10.349], [0.031, 0.05, 10.37], [0.004, 8.354, 10.426], [-4.362, 10.398, 11.683], [-4.067, 6.31, 11.729], [0.45, 2.122, 11.866], [-0.374, 10.455, 11.9], [0.024, 6.214, 11.861], [-5.93, 7.154, 13.027], [-2.476, 10.346, 13.041], [-2.083, 6.194, 13.017], [2.084, 5.652, 13.03], [-0.792, 2.039, 13.816], [-3.332, 1.989, 13.916], [-2.325, 8.255, 14.137], [2.226, 8.057, 14.411], [-1.876, 4.223, 14.59], [-6.661, 3.416, 15.083], [-5.651, 5.874, 15.243], [-0.309, 8.426, 15.318], [2.327, 5.38, 15.624], [-3.942, 8.041, 15.811], [-4.171, 3.65, 15.813], [0.113, 1.073, 15.994], [-0.274, 5.882, 15.952], [-3.789, 5.952, 17.205], [0.562, 3.599, 16.908], [-1.577, 10.16, 17.051], [2.547, 7.731, 17.006], [-2.028, 3.881, 17.456], [-6.278, 5.924, 18.013], [-0.05, 8.111, 17.863], [-4.188, 9.898, 17.679], [-3.732, 2.402, 18.76], [-8.018, 4.192, 18.702], [-1.658, 6.328, 18.688], [-5.854, 8.437, 18.97], [1.947, 8.4, 19.556], [-2.233, 10.608, 19.622], [-0.168, 4.152, 19.549], [-4.333, 6.325, 19.847], [-4.644, 4.023, 20.882], [-0.372, 1.886, 20.734], [-2.609, 8.239, 20.545], [1.582, 6.115, 20.626], [-3.022, 1.929, 21.329], [-7.34, 3.945, 21.539], [-1.22, 5.924, 21.285], [-5.303, 8.241, 21.613], [-0.55, 8.59, 22.169], [-4.824, 10.729, 22.857], [-2.725, 4.452, 22.812], [-6.739, 6.61, 22.977], [0.718, 6.438, 23.063], [-3.146, 8.408, 23.164], [-1.014, 2.337, 23.307], [-5.39, 4.448, 23.503]]}, "structure_relaxed_in_r2scan": {"lattice_angstrom": [[4.174, 8.349, 0.0], [-8.349, 4.174, 0.0], [0.916, 2.372, 40.255]], "species": ["Ga", "Ga", "Ga", "Ga", "Ga", "Ga", "Ga", "Ga", "Ga", "Ga", "Ga", "Ga", "Ga", "Ga", "Ga", "Ga", "Ga", "P", "P", "P", "P", "P", "In", "In", "In", "In", "In", "P", "P", "P", "P", "P", "In", "In", "In", "In", "In", "P", "P", "P", "P", "P", "In", "In", "In", "In", "In", "P", "P", "P", "P", "P", "In", "In", "In", "In", "In", "P", "P", "P", "P", "P", "In", "In", "In", "In", "In", "P", "P", "P", "P", "P", "In", "In", "In", "In", "In", "P", "P", "P", "P", "P", "In", "In", "In", "In", "In", "P", "P", "P", "P", "P", "In", "In", "In", "In", "In", "P", "P", "P", "P", "P", "Ga", "Ga", "Ga", "Ga", "Ga", "Ga", "P", "Ga", "Ga", "Ga", "Ga", "Ga", "Ga", "Ga", "Ga", "Ga", "Ga", "Ga", "Ga", "Ga", "Ga", "Ga", "Ga", "Ga", "Ga", "Ga", "Ga", "Ga", "Ga", "Ga", "Ga", "Ga", "Ga", "Ga", "Ga", "Ga", "Ga", "Ga", "Ga", "Ga", "Ga", "Ga", "Ga", "Ga", "Ga", "Ga", "Ga", "Ga", "Ga"], "cartesian_positions_angstrom": [[-7.164, 6.17, -15.883], [-0.51, 8.262, -15.893], [-3.549, 8.058, -15.835], [1.114, 6.068, -15.968], [-1.721, 2.45, -15.686], [-3.805, 3.99, -15.599], [-1.854, 5.899, -15.521], [-6.507, 3.839, -14.822], [-6.251, 8.28, -14.618], [2.232, 8.519, -14.412], [-2.182, 9.544, -14.241], [-0.166, 2.864, -13.689], [-0.183, 5.32, -13.754], [-4.392, 4.22, -13.167], [-4.263, 8.285, -13.162], [-4.121, 12.094, -13.057], [0.058, 8.76, -13.171], [-4.158, 6.24, -11.928], [0.024, 1.597, -11.761], [-0.032, 6.712, -11.892], [-4.168, 2.312, -11.767], [-4.203, 10.184, -11.713], [-6.223, 6.237, -10.371], [-2.084, 6.29, -10.402], [-2.056, 2.08, -10.317], [2.01, 6.302, -10.349], [-2.083, 10.417, -10.275], [-2.047, 4.205, -8.899], [2.042, 4.171, -8.911], [-6.253, 4.18, -8.84], [2.064, 8.353, -8.825], [-2.092, 8.318, -8.834], [-0.015, 8.336, -7.349], [-4.145, 4.176, -7.4], [-4.211, 8.353, -7.409], [-0.001, 0.003, -7.374], [0.001, 4.168, -7.379], [-4.171, 2.095, -5.906], [-4.177, 6.266, -5.919], [-4.179, 10.43, -5.912], [-0.003, 2.088, -5.9], [0.002, 6.246, -5.893], [2.087, 6.262, -4.428], [-2.087, 2.087, -4.428], [-2.087, 6.262, -4.428], [-2.087, 10.436, -4.428], [-6.262, 6.262, -4.428], [2.087, 8.349, -2.952], [-2.087, 4.174, -2.952], [-2.087, 8.349, -2.952], [-6.262, 4.174, -2.952], [2.087, 4.174, -2.952], [-4.174, 8.349, -1.476], [0.0, 0.0, -1.476], [0.0, 4.174, -1.476], [0.0, 8.349, -1.476], [-4.174, 4.174, -1.476], [-4.174, 10.436, 0.0], [0.0, 2.087, 0.0], [0.0, 6.262, 0.0], [-4.174, 2.087, 0.0], [-4.174, 6.262, 0.0], [-2.087, 6.262, 1.476], [-2.087, 10.436, 1.476], [-6.262, 6.262, 1.476], [2.087, 6.262, 1.476], [-2.087, 2.087, 1.476], [-2.087, 8.349, 2.952], [-6.262, 4.174, 2.952], [2.087, 4.174, 2.952], [2.087, 8.349, 2.952], [-2.087, 4.174, 2.952], [0.0, 4.174, 4.428], [0.0, 8.349, 4.428], [-4.174, 4.174, 4.428], [-4.174, 8.349, 4.428], [0.0, 0.0, 4.428], [0.017, 6.262, 5.916], [-4.157, 2.092, 5.894], [-4.146, 6.259, 5.91], [-4.18, 10.442, 5.911], [-0.003, 2.086, 5.898], [-6.254, 6.267, 7.353], [2.095, 6.299, 7.422], [-2.083, 2.093, 7.387], [-2.061, 6.233, 7.41], [-2.073, 10.446, 7.356], [-2.013, 8.363, 8.824], [2.087, 4.168, 8.833], [-6.251, 4.183, 8.834], [-2.073, 4.138, 8.914], [2.098, 8.404, 8.918], [-4.122, 8.358, 10.226], [-4.202, 4.154, 10.357], [0.04, 4.166, 10.376], [0.048, 0.043, 10.358], [0.007, 8.384, 10.414], [-4.337, 10.423, 11.705], [-3.968, 6.28, 11.733], [0.431, 2.101, 11.904], [-0.307, 10.476, 11.902], [0.02, 6.255, 11.83], [-5.876, 6.671, 13.026], [-2.41, 10.38, 13.029], [-2.011, 6.261, 13.099], [2.06, 6.188, 13.078], [-0.8, 2.152, 13.887], [-3.315, 2.174, 13.971], [-2.247, 8.319, 14.178], [2.169, 8.228, 14.532], [-1.876, 4.371, 14.704], [-6.579, 3.537, 15.003], [-5.684, 5.961, 15.495], [-0.276, 8.646, 15.372], [2.266, 4.457, 14.87], [-3.83, 8.186, 15.889], [-4.118, 3.775, 15.887], [-0.003, 0.788, 16.029], [0.325, 6.105, 16.077], [-3.736, 6.053, 17.226], [0.197, 3.379, 15.995], [-1.627, 10.349, 17.057], [2.472, 7.419, 17.044], [-1.896, 3.915, 17.502], [-6.605, 6.189, 17.982], [-0.068, 8.181, 17.894], [-4.22, 9.802, 17.761], [-3.686, 2.396, 18.715], [-8.093, 4.215, 18.694], [-1.621, 6.372, 18.683], [-5.979, 8.515, 19.052], [1.943, 8.387, 19.547], [-2.322, 10.605, 19.572], [-0.18, 4.107, 19.556], [-4.462, 6.244, 19.75], [-4.688, 3.929, 20.798], [-0.382, 1.834, 20.719], [-2.617, 8.198, 20.48], [1.719, 6.182, 20.77], [-3.064, 1.845, 21.312], [-7.382, 3.863, 21.537], [-1.25, 5.845, 21.246], [-5.278, 8.111, 21.603], [-0.625, 8.545, 22.16], [-4.897, 10.674, 22.881], [-2.829, 4.429, 22.739], [-6.885, 6.5, 22.801], [0.585, 6.416, 23.08], [-3.205, 8.322, 23.133], [-1.192, 2.294, 23.256], [-5.42, 4.426, 23.454]]}}], "notes_on_the_results": {"notes": ["in cells 1, 2, 3 and 4 the two interfaces together are rich in the semiconductor's anions, as the search could choose among a face's endings and add atoms; a real contact with fewer to draw on could have another barrier", "in 1 of its 4 cells the two crystals have mixed, so the interface isn't abrupt: the barrier there is that of the mixed layer found, and not of the contact's own crystal and face, and the interface energy includes the heat of that reaction, as far as this thin cell and short search let it go", "the search could add or remove atoms at the chemical potentials given, as if from a reservoir, and the interface energy includes what that gained; had the two crystals been their only source, with pure elements left over, the same cells would give 0.59 J/m², or less if those elements reacted in turn", "in cells 2 and 3 the thin contact has sheared, changed its structure or lost its order, as most atoms in its middle have left its crystal's sites, and the interface energy includes what that gained"]}, "run_times": ["structure search with the learned potential PET-MAD, 8 runs (84 to 183 atoms): 405 to 963 s each on 16 vCPUs (AMD EPYC, Intel Xeon).", "r²SCAN relaxation in our DFT code, 4 runs (84 to 151 atoms): 72 to 402 s each on 16 vCPUs (AMD EPYC, Intel Xeon).", "r²SCAN single point in our DFT code (92 atoms): 477 s on 16 vCPUs (AMD EPYC).", "r²SCAN single point in our DFT code, 2 runs (84 to 142 atoms): 178 to 211 s each on 16 vCPUs (AMD EPYC, Intel Xeon).", "r²SCAN single point in our DFT code (151 atoms): 153 s on 60 vCPUs (Intel Xeon)."]}